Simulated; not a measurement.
{"formula": "GaAl3P4", "space_group": "P-43m", "property": "point defect", "of": {"defect": "Ga vacancy"}, "method": {"name": "r²SCAN supercell at one k-point, searched from several starting structures in PBEsol, corrected for its size, and set against HSE06's band edges, with the energies of the states that are stable or nearly so from a larger supercell of 96 atoms", "program": "VASP 6.6.1, with our DFT code for the band edges and the permittivity, and pydefect 0.10.1 for the correction", "known_error": "This sort of defect wasn't checked systematically, but donors' levels deeper than 0.1 eV were 0.4 eV from measured ones on average, and anion vacancies' 0.6 eV; formation energies were 0.5 eV off for Schottky and Frenkel pairs, nearly all in halides, and a like calculation of neutral oxygen vacancies was 0.8 eV off; those tests had no larger supercell."}, "notes": ["At a charge of −1 or above, the vacancy's holes can bond the anions around it in many ways. So further starting structures brought those anions together, or moved one towards the empty site. The most promising new structures, if any, were also relaxed in r²SCAN, and count where it finds them clearly lower. A still lower one isn't ruled out.", "The remaining notes are on the crystal's structure and ground state.", "The gap in r²SCAN is typically 20 to 30% too narrow, by our tests."], "structure": {"cell": {"a": 5.474}, "sites": [["Ga", "1a", 0, 0, 0], ["Al", "3c", 0, 0.5, 0.5], ["P", "4e", 0.2502, 0.2502, 0.2502]], "relaxed_in": "r²SCAN", "starting_structure": "an ordered model of a disordered alloy, made by putting other elements into a structure from the Materials Project or the Crystallography Open Database and relaxing it with the learned potential PET-OMat"}, "values": {"host_band_gap_eV": 2.31, "stable_charges": [3, 1, -1, -2, -3], "further_charges_may_be_stable": true, "transition_levels": [{"charges": "+3/+1", "above_valence_band_eV": 0.68, "below_conduction_band_eV": 1.64}, {"charges": "+1/-1", "above_valence_band_eV": 1.01, "below_conduction_band_eV": 1.31}, {"charges": "-1/-2", "above_valence_band_eV": 1.35, "below_conduction_band_eV": 0.97}, {"charges": "-2/-3", "above_valence_band_eV": 1.74, "below_conduction_band_eV": 0.58}], "formation_energy_with_fermi_level_at_valence_band_top_eV": {"+3": 1.43, "+2": 2.18, "+1": 2.78, "0": 3.93, "-1": 4.79, "-2": 6.14, "-3": 7.88}, "formation_energy_with_fermi_level_in_mid_gap_eV": 3.64, "growth_for_these_energies": {"favours_the_defect": "most", "chemical_potentials_from_elements_at_0_K_eV": {"Ga": -1.05}, "in_equilibrium_with": ["elemental P", "solid GaP from the Materials Project"]}, "opposite_growth": {"chemical_potentials_from_elements_at_0_K_eV": {"Ga": 0.0}, "in_equilibrium_with": ["elemental Ga"], "adds_to_formation_energy_eV": 1.05}, "unpaired_electrons": {"+3": 0, "+1": 0, "-1": 2, "-2": 1, "-3": 0}, "capture_of_a_carrier": {"charge_before": -2, "captures": "hole", "zero_phonon_line_eV": 1.35, "relaxation_energy_eV": 0.17, "mean_phonon_energy_meV": 28, "huang_rhys_factor": 6.0, "classical_barrier_to_nonradiative_capture_eV": 2.08, "emission_peak_if_radiative_eV": 1.18, "emission_width_at_300_K_eV": 0.23}}, "ground_state": {"method": "r²SCAN", "program": "our DFT code", "energy_above_hull_meV_per_atom": 3, "magnetic_order": "none"}, "notes_on_the_results": {"notes": ["Charges from +3 to −3 were calculated, in a supercell of 48 atoms whose images lie 9.5 Å apart. There, at one mean-value k-point, away from Γ, VASP relaxed 32 defect structures with PBEsol, and then, with r²SCAN, the best at each charge that the defect held. A relaxation stops, often at its first step in the second functional, once it is predicted to gain under 4 meV more in the first or 8 meV in the second, and that gain is counted. One that runs out of steps may have up to 50 meV left. The size correction (after Kumagai and Oba) uses a static permittivity of 10.0.", "Aligned by the mean electrostatic potential, HSE06's valence-band top lies 0.30 eV below r²SCAN's, and its conduction-band bottom 0.07 eV above r²SCAN's, whose gap is 1.94 eV with the supercell's settings. Unless it is said below, a deep level stays put while those edges move, so its depth changes by that edge's shift.", "With r²SCAN, VASP also relaxed the states that are stable or nearly so in a larger supercell, of 96 atoms whose images lie 13.4 Å apart, and corrected them likewise. That changed their energies by +0.02 eV at +3, −0.10 eV at +2, −0.20 eV at +1, −0.06 eV at 0, −0.11 eV at −1, −0.11 eV at −2, −0.05 eV at −2 with the hole trapped and −0.04 eV at −3. The results include those changes, while the structures, the relaxation that follows a capture and any other state's energy are the first cell's. Counting from the valence-band top, the first cell alone gave (+3/+1) at 0.78 eV; (+1/−1) at 0.96 eV; (−1/−2) unsettled at 1.30 eV; (−2/−3) at 1.72 eV. A still larger cell might move (+3/+1) and the formation energy by up to as much again, either way.", "The level (+3/+1) takes more than one electron at once, but there the charge +2 lies 0.08 eV higher, so near that a negative U isn't shown. The level (+1/−1) takes more than one electron at once (negative U), and there the charge 0 lies 0.14 eV higher.", "At a charge of −3, its 4 nearest P (at first 2.37 Å away) move about 0.1 Å inwards. At a charge of −2, with one unpaired electron and 76% of the atoms' spin on four P, its 4 nearest P (at first 2.37 Å away) move about 0.1 Å inwards. At a charge of −1, with two unpaired electrons and 56% of the atoms' spin on two P, its 4 nearest P (at first 2.37 Å away) move by under 0.05 Å on average. At a charge of +1, one P atom nearby moves 2.4 Å, into the empty site, and then has 3 P at 2.27 Å. At a charge of +3, one P atom nearby moves 2.3 Å, into the empty site, and then has 3 P at 2.26 Å.", "These energies put the crystal 3 meV per atom above its competing phases of other formulas, which is within the functional's error, so it is taken as level with them, which narrows the chemical potentials' range or fixes them.", "At a charge of −2 the defect can capture a hole from the valence-band top, which frees 1.35 eV. The atoms then move, by 1.9 amu^½ Å in mass-weighted distance, and give 0.17 eV to phonons, so the emission peaks at 1.18 eV. Of that relaxation, 0.03 eV is the correction for the cell's size, mostly for the ions' polarisation beyond it. The motion and its forces are only those within the cell. By the forces that set off that motion, the phonons' mean energy is 28 meV, and so the Huang–Rhys factor is 6.0. That makes the band 0.16 eV wide at half its height in the cold, and 0.23 eV at 300 K. The two states' parabolas cross 2.1 eV up, which is the classical barrier to capture without light. Any error in HSE06's gap passes into these energies. Stiff modes rule the phonons' mean energy, so the Huang–Rhys factor is a lower bound. In our tests in GaN, this method's emission peaks were 0.15 to 0.9 eV too low.", "The size correction reaches 2.2 eV in the first supercell, so the energy at a charge of −3 is less sure. Each charge's spin was chosen at a k-point that splits degenerate levels, and in PBEsol unless another came close there, so a higher one may be the true one. At a charge of +1 and +3 it has in effect become P on Ga's site beside a vacancy of P. No barrier to that change was calculated, so a plain vacancy may persist, with other levels. Only the nearest neighbours are listed, so longer bonds may be left out."]}, "run_times": {"this_property": ["Our DFT code, r²SCAN single point (8 atoms, 54 k-points): 3 s on 4 vCPUs (AMD EPYC 9R45).", "Our DFT code, HSE06 single point with band energies (8 atoms, 54 k-points, bands at 1 k-point): 11 s on 16 vCPUs (AMD EPYC).", "Our DFT code, r²SCAN single point with band energies (8 atoms, 108 k-points, bands at 4 k-points): 4 s on 4 vCPUs (AMD EPYC).", "Our DFT code, r²SCAN DFPT Γ-point phonons, permittivity and Born charges with their ground state (8 atoms, 5×5×5 k-mesh, further k-points of its own for the field's response): 39 s on 4 vCPUs (Intel Xeon 6975P-C).", "pydefect, finite-size charge corrections, 49 runs: 2 to 4 s each on 4 vCPUs, summing to 1.8 min.", "Its runs, timed or not, include those on the perfect crystal, and any on an element, but not those behind its hull of competing phases."]}}